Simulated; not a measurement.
{"formula": "Gd3CuGeS7", "space_group": "P6_3", "property": "spontaneous polarisation and its reversal", "method": {"name": "r²SCAN, with a search for a non-polar structure from which the Berry phase could be followed, at 0 K", "program": "The DFT code, with our own scripts for that search", "known_error": "The error of these figures isn't known, since our tests against measurement counted no such run."}, "notes": ["Of five far references that were found, DFT was given only the two that a learned potential, PET-OMat, chose after relaxing each itself. No value here is the potential's.", "References were sought only in the crystal's primitive cell. An antipolar order that needs a larger cell wasn't tried, and could lie far lower, even below the crystal.", "The remaining notes are on the crystal's structure and ground state.", "The gap in r²SCAN is typically 20 to 30% too narrow, by our tests.", "r²SCAN can choose the wrong magnetic order, or give one to a crystal that really has none."], "caution": "Some of these results are doubtful; see the notes after them.", "values": {"spontaneous_polarisation_μC_per_cm2": null, "switching_barrier_upper_bound_meV_per_atom": null, "polar_well_depth_upper_bound_meV_per_atom": null, "ideal_switching_field_upper_bound_MV_per_cm": null}, "structure": {"cell": {"a": 9.96, "c": 5.824}, "sites": [["Gd", "6c", 0.1315, 0.3573, 0], ["Cu", "2a", 0, 0, 0.0496], ["Ge", "2b", "1/3", "2/3", 0.417], ["S", "2b", "1/3", "2/3", 0.7921], ["S", "6c", 0.0961, 0.2555, 0.533], ["S", "6c", 0.1008, 0.58, 0.2601]], "relaxed_in": "r²SCAN", "starting_structure": "a calculated one from the Materials Project"}, "ground_state": {"method": "r²SCAN", "program": "dft", "energy_above_hull_meV_per_atom": 0, "magnetic_order": "ferrimagnetic", "kind_of_order_is_decided_in_this_method": false}, "notes_on_the_results": {"notes": ["Those differ slightly, which adds to the error of any difference between the runs, and can by itself fail a check.", "No polarisation or barrier is given. The reference is a non-polar structure halfway to the reversed crystal, but it came out with no gap, or one under 0.15 eV, which in a magnet may be a failing of the calculation. Each atom is taken straight to a nearby place of its kind in the reversed copy, so routes on which a group turns far, and most on which layers slide, aren't tried.", "Relaxed with its symmetry held, the reference has space group P-1, and came out 266 meV per atom above the crystal.", "With its own axes and origin, it has a = 6.44 Å, b = 9.408 Å, c = 9.902 Å, alpha = 117.66°, beta = 93.18° and gamma = 98.02°, with Gd at 2i (0.2109, 0.8255, 0.1323), Gd at 2i (0.2837, 0.2863, 0.6052), Gd at 2i (0.3333, 0.2938, 0.1992), Cu at 2i (0.3002, 0.4908, 0.0044), Ge at 2i (0.2264, 0.9389, 0.7607), S at 1a (0, 0, 0), S at 1b (0, 0, 0.5), S at 1d (0.5, 0, 0), S at 1h (0.5, 0.5, 0.5), S at 2i (0.0093, 0.2909, 0.3746), S at 2i (0.2279, 0.2178, 0.8578), S at 2i (0.2606, 0.5917, 0.8466), S at 2i (0.2817, 0.6172, 0.2497) and S at 2i (0.4771, 0.0849, 0.3553).", "This reference did relax, but we give no depth for the polar well where a calculation on its route failed or is in doubt.", "The search went on to far references, which take a large shear, or a shift of over 1.2 Å for some atom or 0.56 Å as a root mean square. Their paths' values are printed only for comparison, since a real crystal may well not switch by so long a route.", "A far one, in space group C222_1, lies 249 meV per atom above the crystal. Its unrelaxed path's barrier is 249 meV per atom, and it carries 12.4 μC/cm².", "A far one, in space group P6_3/mmc, lies 388 meV per atom above the crystal. It gives no firm polarisation, since it came out with no gap, or one under 0.15 eV, which in a magnet may be a failing of the calculation. Followed across the little gap that is left, its path gives a polarisation of 40.3 μC/cm² along +c and a barrier of 388 meV per atom, which are too unsure to be given as values.", "The remaining notes are on the crystal's structure and ground state.", "The magnetic order is undecided, since the lowest states are too close to rank with confidence."]}, "run_times": {"this_property": ["r²SCAN relaxation, 7 runs (24 atoms, spin-polarised): from 39 s (36 k-points, 7 steps) to 5.2 min (96 k-points, 14 steps) on 16 vCPUs (AMD EPYC), summing to 14 min.", "r²SCAN single point, 3 runs (24 atoms, spin-polarised): from 29 s (64 k-points) to 1.9 min (200 k-points) on 16 vCPUs (AMD EPYC), summing to 3.0 min.", "r²SCAN single point with band energies, 7 runs (24 atoms, spin-polarised): from 33 s (64 k-points, bands at 4 k-points) to 3.7 min (200 k-points, bands at 245 k-points) on 16 vCPUs (AMD EPYC), summing to 12 min.", "The learned potential PET-OMat, screening of polarisation-switching paths (24 atoms, 5 paths): 30 s on 4 vCPUs (AMD EPYC).", "r²SCAN single point with Berry-phase polarisation, 19 runs (24 atoms, 45 k-points, spin-polarised): 23 to 39 s each on 16 vCPUs (AMD EPYC), summing to 9.5 min.", "r²SCAN single point with Berry-phase polarisation, 2 runs (24 atoms, 45 k-points, spin-polarised): 2.4 to 3.8 min each on 16 vCPUs (AMD EPYC).", "Together these used 12 vCPU-hours."]}}